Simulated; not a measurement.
{"formula": "K2TaF7", "space_group": "Pnma", "property": "relaxed structure and formation energy", "method": {"name": "r²SCAN", "program": "dft", "known_error": "On oxides and halides in our tests, it missed measured formation enthalpies by 0.07 eV per atom and volumes by 1% on average. Its competing phases and elements may have used any of our builds. Put on one zero, their energies agreed within 0.13 meV per atom in nine of ten, but about one magnetic run in fifty ended in another state."}, "notes": ["The values with spin–orbit coupling rest on a further run, with no atom moved. All the others leave it out.", "The hull is built from a list of measured and predicted phases of these elements, in the same method. Most of those were relaxed by a learned potential and then loosely by DFT, which in a few left the potential's cell as it was.", "In our tests the cohesive energies of 22 transition metals missed by 0.4 eV per atom on average, and a compound carries its elements' errors in proportion.", "A label such as K1 counts that element's sites, in the structure's order.", "The formation energy is relative to bcc K, bcc Ta and F₂ molecules.", "A real form can lie above another if it is made at high pressure or temperature. DFT can also misrank two forms, as r²SCAN puts rutile above anatase, and hcp Co above bcc.", "The gap of a halide in r²SCAN is typically 25 to 35% too narrow, by our tests."], "caution": "Some of these results are doubtful; see the notes after them.", "values": {"formation_energy_eV_per_atom": -3.46, "energy_above_hull_meV_per_atom": 12, "cohesive_energy_eV_per_atom": 5.04, "band_gap_eV": 6.41, "gap_is_direct": true, "least_direct_gap_eV": 6.41, "density_g_per_cm3": 4.07, "volume_Å3_per_atom": 16.02, "magnetic_order": "none", "formation_energy_with_spin_orbit_eV_per_atom": -3.458, "band_gap_with_spin_orbit_eV": 6.33, "least_direct_gap_with_spin_orbit_eV": 6.33, "dimensions_of_bonding": 3, "is_polar": false, "nearest_neighbours_Å": {"Ta–F": 1.95, "K–F": 2.67}, "neighbours": {"K1": "9 F at 2.75 to 2.95 Å", "K2": "11 F at 2.67 to 3.02 Å", "Ta": "7 F (2 at 1.95, 4 at 1.96 and 1 at 1.99 Å)", "F1": "1 Ta at 1.99 Å and 4 K (1 at 2.87 and 3 at 2.93 Å)", "F2 and F3": "1 Ta at 1.96 Å and 3 K at 2.74 to 3.02 Å", "F4": "1 Ta at 1.95 Å and 2 K at 2.67 and 2.77 Å"}, "shortest_distances_of_other_pairs_Å": {"K–Ta": 3.71, "K–K": 3.87}, "lowest_mixture_of_other_formulas": [{"formula": "K3TaF8", "space_group": "P6_3mc", "share_of_atoms": 0.6, "formation_energy_eV_per_atom": -3.392, "structure_is_from": "the Materials Project"}, {"formula": "KTaF6", "space_group": "P4_2/mcm", "share_of_atoms": 0.4, "formation_energy_eV_per_atom": -3.513, "structure_is_from": "the Materials Project"}], "energy_above_that_mixture_meV_per_atom": -20}, "measured": ["Measured at 509 K: a = 9.816 Å, b = 5.821 Å and c = 12.004 Å (Acta Crystallographica E, 2006; COD 2208744). That crystal was hot, and may have another form when cold. The relaxed one has no thermal expansion. The relaxed volume is 6.6% smaller. In the measured cell, the relaxed fractional coordinates put the farthest atom 0.40 Å from its measured place.", "Measured on K2TaF7 (P21/c): volume 15.84 Å³/atom (diffraction)."], "structure": {"cell": {"a": 9.538, "b": 5.79, "c": 11.602}, "sites": [["K", "4c", 0.0752, 0.25, 0.1519], ["K", "4c", 0.1286, 0.25, 0.5332], ["Ta", "4c", 0.2627, 0.25, 0.8535], ["F", "4c", 0.3334, 0.25, 0.0149], ["F", "8d", 0.0807, 0.5306, 0.3474], ["F", "8d", 0.1361, 0.0303, 0.9283], ["F", "8d", 0.2147, 0.0446, 0.7265]], "relaxed_in": "r²SCAN", "before_relaxation": {"source": "a measured one from the Crystallography Open Database", "space_group": "Pnma", "cell": {"a": 9.816, "b": 5.821, "c": 12.004}, "sites": [["K", "4c", 0.0516, 0.25, 0.1716], ["K", "4c", 0.1389, 0.25, 0.5586], ["Ta", "4c", 0.2503, 0.25, 0.8683], ["F", "4c", 0.315, 0.25, 0.022], ["F", "8d", 0.0992, 0.528, 0.3773], ["F", "8d", 0.156, 0.032, 0.9541], ["F", "8d", 0.206, 0.025, 0.755]]}}, "notes_on_the_results": {"notes": ["DFT reaches this structure both by itself and after a learned potential has taken the relaxation's first steps. No distortion of lower symmetry was looked for, except any that an order of spins or orbitals brings, so the crystal may be unstable against one.", "Its volume ends 7% smaller than in the measured structure from which it began, which is beyond the usual error.", "The crystal lies 12 meV per atom above another structure of this formula, a measured one (COD 1530889) in space group P2_1/c. That structure has a formation energy of −3.473 eV per atom and 15.6 Å³ per atom, and is listed with 40 atoms in its primitive cell. On its own mesh of k-points, that structure's gap is 6.4 eV in r²SCAN.", "No moments survive from a start with parallel spins.", "The band gap is direct, at Γ. The valence bands are as high at the zone-boundary point k = (0, 0, 0.5), to within 0.01 eV. Here k is in the reciprocal axes of the conventional cell."]}, "run_times": {"relaxation_and_ground_state": ["The learned potential PET-MAD, first guess at the structure, which DFT may not use (40 atoms): 18 s on 4 vCPUs (Intel Xeon).", "r²SCAN single point, 3 runs (40 atoms): from 11 s to 16 s (both of those: 16 k-points, spin-polarised) on 16 vCPUs (AMD EPYC), summing to 38 s.", "r²SCAN single point (40 atoms, 12 k-points): 40 s on 4 vCPUs (Intel Xeon).", "r²SCAN relaxation, 2 runs (40 atoms): 11 s (8 k-points, 6 steps) and 18 s (16 k-points, 4 steps) on 16 vCPUs.", "r²SCAN single point with band energies, 2 runs (40 atoms, 16 k-points): 8 s (bands at 11 k-points) and 16 s (bands at 54 k-points) on 16 vCPUs (AMD EPYC).", "r²SCAN+SOC single point with band energies, 2 runs (40 atoms, 12 k-points, bands at 14 k-points): 25 to 33 s each on 16 vCPUs (AMD EPYC).", "Together these used 44 vCPU-minutes."]}}